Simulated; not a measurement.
{"material": "amorphous SiO₂/largely crystalline HfO₂ with an oxide layer of 75% Ba and 25% Rb", "family": "dipole layers between amorphous silica and largely crystalline hafnia", "design": {"dopant": "Ba", "codopant": "Rb", "share": 25}, "added_cations_1e14_per_cm2": {"Ba": 5.44, "Rb": 1.81}, "method": "Learned potentials made this structure. NEP89 quenched the two films, and PET-MAD relaxed them, and then, with every mass set to 25 u, melted the middle of the stack at 5000 K, held it at 3200 K for 4.5 ps, cooled it to 1400 K in 9 ps and then to 100 K, and relaxed it. r²SCAN at 500 eV (PAW, Γ point, dipole correction) then relaxed it for up to 12 steps, towards 0.12 eV/Å. Atoms tagged 0 stayed where the potentials put them, and those tagged 2 moved as one body. The undoped stacks' and crystalline oxides' values were calculated beforehand in the DFT code, with the same PAW files. A threshold shift is the vacuum step of a blank, which is the same stack with a layer of HfO₂, less this stack's.", "check_against_measurements": "This method missed its check: for six elements, differences between mean shifts were 0.32 V off, where 0.25 was allowed and predicting no change gives 0.44. That supports a large change's direction, and not its size. The other quantities are unchecked. No measured shift was compared for Ba. No measured shift was compared for Rb.", "limits": "There is no silicon channel, gate metal or fixed charge, and the layer was put at the interface by hand. The potentials have no explicit long-range electrostatics. PET-MAD's energies favour large dipoles more than r²SCAN's do, so it probably exaggerates differences between layers. The slab's free faces can set its gap. The melt's height is fixed by an assumed volume for each oxide, which the added thickness mostly repeats.", "note": "This is one small glass. Its step scatters from glass to glass by 0.6 to 1.2 V, depending on the layer, so only the mean of many is a prediction. A state's shares are as the DFT code divides it among the atoms, and another division would give other shares.", "zero_of_the_shifts": "The blank only adds HfO₂ to HfO₂, which should shift nothing, yet its vacuum step lies 0.26 ± 0.05 V from that of the stack with no layer, for an unknown cause. So the zero of these shifts is unsure by about that much, and those from the blank were mostly more negative than the measured ones.", "threshold_shift_of_all_cells_V": {"mean": -1.419, "standard_error": 0.091, "cells": 123, "mean_from_the_stack_with_no_layer": -1.155}, "r2SCAN": {"vacuum_step_hafnia_less_silica_eV": 0.13, "slab_gap_eV": 3.645, "highest_filled_state_shares": {"O": 0.91, "Si": 0.0, "Hf": 0.03, "Ba": 0.05, "Rb": 0.02}, "lowest_empty_state_shares": {"O": 0.7, "Si": 0.21, "Hf": 0.01, "Ba": 0.03, "Rb": 0.06}, "threshold_shift_V": -1.674, "largest_force_left_eV_per_angstrom": 0.108, "dopants": {"Ba": {"effective_coordination_number": 5.24, "oxygen_bond_angstrom": 2.66, "share_of_its_oxygens_on_Si": 0.38, "share_of_its_oxygens_on_Hf": 0.62}, "Rb": {"effective_coordination_number": 4.97, "oxygen_bond_angstrom": 2.9, "share_of_its_oxygens_on_Si": 0.73, "share_of_its_oxygens_on_Hf": 0.27}}, "Si_O_Si_bridges": 45, "oxygens_on_one_Si": 6, "O_O_bonds": 0}, "structure_from_the_learned_potentials": {"cell_angstrom": [10.5, 10.5, 30.0], "elements": "O Si Si Si O O O Si O O O O O O O Si O O Si Si O O Si O O Si O O Si O Si O Si O Si O O O Si O O O O O Si Si O O O Si O O O O Si O O Si O O O O O Si O Si O Si Si Si O O O O O Hf O Hf O O Hf Hf Hf Hf Hf O O O Hf O O O O Hf O Hf O O O O O O O O O O O O O Hf O Hf Hf O Hf Hf O O O O Hf Hf O O O Hf O O Hf O Hf Hf Hf O O O Hf O O O O Hf O O O Ba O Ba Rb Ba O O Ba O O Rb O Ba Ba", "tags": "111010100110101011000100100011101000011111101111011010101000010100111010111121111111212121222221221212221222122122211111211122211122221122122121111111111111111", "positions_angstrom": [[10.15, 7.336, 13.856], [6.716, 9.781, 10.509], [0.508, 7.114, 12.531], [6.634, 8.382, 7.631], [5.049, 0.971, 13.264], [3.826, 2.789, 8.946], [5.417, 0.242, 10.606], [9.465, 2.589, 8.399], [0.504, 2.255, 7.935], [7.657, 6.811, 13.209], [10.203, 7.36, 11.151], [0.215, 10.23, 7.893], [6.663, 8.827, 11.802], [9.564, 5.928, 6.212], [3.405, 1.739, 11.3], [0.152, 10.073, 6.257], [8.603, 6.413, 15.715], [7.55, 4.392, 11.45], [8.408, 1.641, 5.962], [4.251, 2.934, 7.407], [5.741, 6.997, 7.633], [3.569, 9.685, 12.111], [5.97, 5.375, 7.554], [7.142, 5.053, 6.49], [5.945, 6.444, 11.194], [5.689, 0.572, 6.224], [8.088, 7.968, 7.088], [10.138, 7.206, 8.522], [0.815, 1.386, 11.653], [1.178, 5.614, 12.451], [6.986, 5.455, 10.392], [8.391, 1.663, 7.597], [3.85, 3.103, 10.539], [6.766, 9.087, 9.073], [2.854, 0.858, 6.27], [1.548, 0.157, 5.598], [4.211, 0.313, 5.554], [1.13, 0.879, 10.128], [9.841, 6.419, 9.896], [6.466, 3.524, 13.795], [5.227, 3.504, 11.272], [8.264, 8.908, 14.85], [2.802, 4.362, 10.732], [4.683, 4.481, 7.107], [8.584, 7.385, 14.437], [2.278, 9.582, 13.122], [2.322, 9.497, 14.709], [9.165, 2.429, 9.962], [3.076, 2.492, 6.345], [6.562, 3.348, 12.242], [0.268, 5.063, 10.098], [6.43, 4.784, 8.99], [8.248, 6.298, 9.874], [9.149, 4.119, 8.003], [6.285, 7.415, 12.541], [2.651, 0.53, 7.88], [1.66, 8.224, 12.474], [9.586, 7.378, 6.989], [9.504, 0.503, 5.564], [8.792, 3.213, 5.563], [6.974, 1.133, 5.374], [0.947, 3.008, 11.826], [6.045, 9.573, 6.718], [4.435, 0.557, 11.888], [5.433, 1.809, 7.261], [8.686, 4.574, 6.509], [9.774, 1.118, 12.082], [8.566, 1.428, 11.079], [1.264, 4.495, 11.272], [1.196, 0.878, 8.514], [7.328, 1.93, 11.952], [10.424, 8.464, 6.091], [8.484, 1.388, 16.823], [6.532, 10.47, 18.968], [1.533, 3.094, 20.803], [8.512, 6.482, 19.436], [10.206, 1.34, 22.811], [3.475, 3.85, 20.46], [6.709, 7.617, 19.131], [10.406, 5.386, 19.272], [5.112, 1.412, 18.479], [10.068, 3.818, 20.522], [10.156, 9.379, 20.369], [6.842, 9.177, 20.464], [6.706, 5.119, 24.2], [3.754, 3.157, 18.537], [4.958, 9.071, 24.564], [5.048, 2.666, 20.952], [4.958, 7.703, 23.094], [8.443, 5.186, 20.937], [3.202, 3.869, 22.614], [6.706, 6.587, 22.805], [10.21, 3.868, 22.617], [10.206, 5.118, 24.203], [3.204, 1.34, 22.809], [8.422, 1.211, 18.766], [4.953, 3.822, 24.564], [1.459, 9.068, 24.566], [5.195, 7.484, 13.686], [10.205, 6.588, 22.81], [4.911, 8.288, 20.91], [1.458, 3.821, 24.576], [1.455, 1.01, 24.626], [8.456, 1.014, 24.625], [1.447, 3.501, 16.826], [8.452, 6.266, 24.623], [6.713, 3.866, 22.617], [4.957, 1.012, 24.618], [4.613, 6.348, 17.421], [4.957, 2.453, 23.093], [6.714, 9.116, 22.611], [2.9, 4.78, 17.151], [1.455, 7.702, 23.091], [1.455, 6.264, 24.624], [8.457, 7.705, 23.092], [1.362, 6.847, 19.022], [6.76, 2.567, 18.81], [3.104, 8.15, 18.929], [8.467, 10.436, 20.605], [1.384, 7.875, 20.916], [10.206, 10.365, 24.197], [2.996, 9.389, 20.547], [1.322, 10.458, 20.586], [5.168, 5.204, 20.44], [3.208, 6.588, 22.809], [6.708, 10.368, 24.196], [10.208, 9.117, 22.61], [8.482, 7.928, 20.965], [6.829, 3.916, 20.341], [4.859, 0.755, 16.694], [1.455, 2.455, 23.1], [8.458, 2.457, 23.098], [3.205, 10.364, 24.196], [8.461, 3.822, 24.575], [8.404, 2.644, 20.985], [10.055, 7.875, 18.833], [3.205, 5.117, 24.201], [6.71, 1.339, 22.806], [10.03, 10.402, 18.566], [4.958, 6.265, 24.626], [8.46, 9.071, 24.567], [4.775, 6.807, 19.283], [3.205, 9.116, 22.609], [3.799, 0.384, 19.566], [1.517, 0.5, 12.792], [10.326, 9.009, 16.379], [3.794, 4.543, 15.531], [1.572, 1.498, 18.398], [3.43, 7.512, 10.236], [4.3, 8.704, 15.993], [9.847, 2.688, 18.907], [7.455, 5.049, 18.604], [9.551, 4.112, 16.733], [1.646, 6.468, 17.115], [2.842, 5.524, 19.465], [3.005, 2.263, 14.601], [8.122, 0.05, 10.42], [7.054, 0.858, 14.783], [6.074, 5.397, 15.441]]}, "structure_after_r2SCAN": {"cell_angstrom": [10.5, 10.5, 30.0], "elements": "O Si Si Si O O O Si O O O O O O O Si O O Si Si O O Si O O Si O O Si O Si O Si O Si O O O Si O O O O O Si Si O O O Si O O O O Si O O Si O O O O O Si O Si O Si Si Si O O O O O Hf O Hf O O Hf Hf Hf Hf Hf O O O Hf O O O O Hf O Hf O O O O O O O O O O O O O Hf O Hf Hf O Hf Hf O O O O Hf Hf O O O Hf O O Hf O Hf Hf Hf O O O Hf O O O O Hf O O O Ba O Ba Rb Ba O O Ba O O Rb O Ba Ba", "tags": "111010100110101011000100100011101000011111101111011010101000010100111010111121111111212121222221221212221222122122211111211122211122221122122121111111111111111", "positions_angstrom": [[10.28, 7.418, 13.824], [6.787, 9.775, 10.508], [0.612, 7.15, 12.503], [6.634, 8.382, 7.631], [5.161, 1.012, 13.202], [3.826, 2.789, 8.946], [5.5, 0.254, 10.574], [9.465, 2.589, 8.399], [0.504, 2.255, 7.935], [7.812, 6.838, 13.208], [10.275, 7.373, 11.135], [0.215, 10.23, 7.893], [6.733, 8.803, 11.775], [9.564, 5.928, 6.212], [3.462, 1.733, 11.273], [0.152, 10.073, 6.257], [8.758, 6.686, 15.754], [7.632, 4.342, 11.404], [8.408, 1.641, 5.962], [4.251, 2.934, 7.407], [5.741, 6.997, 7.633], [3.668, 9.705, 12.083], [5.97, 5.375, 7.554], [7.142, 5.053, 6.49], [6.043, 6.41, 11.228], [5.689, 0.572, 6.224], [8.088, 7.968, 7.088], [10.138, 7.206, 8.522], [0.875, 1.4, 11.647], [1.247, 5.634, 12.439], [7.044, 5.426, 10.39], [8.391, 1.663, 7.597], [3.903, 3.105, 10.538], [6.766, 9.087, 9.073], [2.854, 0.858, 6.27], [1.548, 0.157, 5.598], [4.211, 0.313, 5.554], [1.161, 0.872, 10.122], [9.892, 6.417, 9.901], [6.592, 3.523, 13.759], [5.293, 3.495, 11.248], [8.391, 9.086, 14.654], [2.87, 4.374, 10.737], [4.683, 4.481, 7.107], [8.718, 7.54, 14.401], [2.376, 9.608, 13.083], [2.413, 9.544, 14.662], [9.211, 2.408, 9.959], [3.076, 2.492, 6.345], [6.634, 3.32, 12.212], [0.337, 5.074, 10.086], [6.43, 4.784, 8.99], [8.305, 6.265, 9.868], [9.149, 4.119, 8.003], [6.414, 7.399, 12.556], [2.651, 0.53, 7.88], [1.774, 8.248, 12.412], [9.586, 7.378, 6.989], [9.504, 0.503, 5.564], [8.792, 3.213, 5.563], [6.974, 1.133, 5.374], [1.001, 3.022, 11.806], [6.045, 9.573, 6.718], [4.525, 0.575, 11.854], [5.433, 1.809, 7.261], [8.686, 4.574, 6.509], [9.839, 1.124, 12.087], [8.632, 1.391, 11.073], [1.33, 4.51, 11.265], [1.196, 0.878, 8.514], [7.376, 1.898, 11.901], [10.424, 8.464, 6.091], [8.831, 1.622, 16.574], [6.864, 10.782, 18.697], [1.857, 3.407, 20.51], [8.834, 6.779, 19.103], [10.543, 1.671, 22.517], [3.796, 4.166, 20.184], [7.019, 7.917, 18.843], [10.741, 5.689, 18.956], [5.422, 1.716, 18.258], [10.403, 4.139, 20.22], [10.488, 9.668, 20.096], [7.177, 9.472, 20.179], [7.043, 5.45, 23.906], [4.078, 3.48, 18.259], [5.294, 9.402, 24.27], [5.386, 2.975, 20.646], [5.294, 8.034, 22.8], [8.771, 5.504, 20.618], [3.539, 4.2, 22.32], [7.043, 6.918, 22.511], [10.546, 4.2, 22.323], [10.542, 5.449, 23.908], [3.541, 1.671, 22.514], [8.747, 1.518, 18.546], [5.29, 4.153, 24.27], [1.796, 9.399, 24.272], [5.336, 7.493, 13.695], [10.542, 6.919, 22.515], [5.24, 8.588, 20.632], [1.795, 4.152, 24.282], [1.792, 1.342, 24.332], [8.793, 1.345, 24.331], [1.746, 3.767, 16.573], [8.789, 6.597, 24.329], [7.05, 4.198, 22.322], [5.294, 1.343, 24.324], [4.931, 6.537, 17.218], [5.294, 2.784, 22.799], [7.05, 9.447, 22.317], [3.198, 5.047, 16.882], [1.792, 8.034, 22.797], [1.792, 6.595, 24.33], [8.794, 8.036, 22.798], [1.688, 7.162, 18.712], [7.085, 2.874, 18.506], [3.446, 8.462, 18.623], [8.795, 10.737, 20.332], [1.714, 8.179, 20.612], [10.543, 10.696, 23.903], [3.321, 9.682, 20.268], [1.652, 10.75, 20.317], [5.488, 5.507, 20.199], [3.545, 6.92, 22.515], [7.045, 10.699, 23.902], [10.545, 9.448, 22.316], [8.816, 8.225, 20.654], [7.156, 4.224, 20.055], [5.096, 1.045, 16.494], [1.792, 2.786, 22.806], [8.795, 2.788, 22.804], [3.542, 10.695, 23.902], [8.798, 4.154, 24.281], [8.733, 2.954, 20.679], [10.387, 8.184, 18.528], [3.542, 5.448, 23.906], [7.047, 1.67, 22.512], [10.363, 10.72, 18.326], [5.295, 6.596, 24.332], [8.796, 9.402, 24.273], [5.094, 7.096, 19.054], [3.542, 9.447, 22.315], [4.128, 0.701, 19.355], [1.603, 0.519, 12.764], [10.497, 9.404, 16.136], [4.057, 4.798, 15.255], [1.904, 1.779, 18.164], [3.597, 7.483, 10.331], [4.462, 8.77, 15.864], [10.171, 2.999, 18.618], [7.736, 5.339, 18.318], [9.878, 4.303, 16.433], [2.025, 6.782, 16.818], [3.145, 5.845, 19.239], [3.259, 2.447, 14.476], [8.215, 0.006, 10.412], [7.179, 0.977, 14.756], [6.438, 5.336, 15.542]]}, "run_times": ["melt and quench of 2 cells with the learned potential PET-MAD, 64 runs (159 atoms): 1,761 to 6,635 s each on 4 vCPUs (AMD EPYC, Intel Xeon).", "r²SCAN relaxation, 123 runs (159 atoms): 126 to 4,817 s each on 16 vCPUs (AMD EPYC, Intel Xeon).", "HSE06 single point, 4 runs (159 atoms): 655 to 1,001 s each on 16 vCPUs (Intel Xeon)."]}